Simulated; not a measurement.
{"formula": "Y3AlO6", "space_group": "R-3", "property": "surface energy and band edges", "of": {"face": "(1 0 -1 1)", "terminations": ["half a plane of Y, with O at 0.23 Å beneath it as cut", "half a plane of Y, with O at 0.29 Å beneath it as cut"]}, "method": {"name": "r²SCAN on a slab, with HSE06 for the band edges that are marked so", "program": "dft", "known_error": "In our tests on ten faces, ionisation energies were on average 0.4 eV off in HSE06 and 0.8 in r²SCAN, and up to 1.1 and 1.7 too low (MgO), and seven faces' affinities 0.3 and 0.4 eV off on average, and up to 0.9 and 1.2; the surface energy is untested."}, "notes": ["The band edges are the crystal's own, and leave out the face's states in the gap, which either side may hold.", "The cut leaves half of one plane on each side, and a face that ends in a whole plane can have very different values.", "The cut breaks 12.2 Y–O (2.21 to 2.33 Å) and 4.9 Al–O (1.94 to 1.98 Å) bonds per nm², for the two new faces together.", "The slab's two sides differ, so its energy and stress are their means, and any pair of numbers is in the order of the terminations.", "The slab is bare and stoichiometric. A learned potential (PET-OMat) chose its cut and starting positions, from which r²SCAN relaxed it, with its middle held. A reconstruction may have been missed.", "The remaining notes are on the crystal's structure and ground state.", "The gap in r²SCAN is typically 20 to 30% too narrow, by our tests."], "caution": "Some of these results are doubtful; see the notes after them.", "values": {"mean_surface_energy_J_per_m2": 1.38, "ionisation_energy_eV": [5.18, 5.33], "electron_affinity_eV": [-0.1, 0.05], "ionisation_energy_hse06_eV": [5.85, 6.01], "electron_affinity_hse06_eV": [-0.52, -0.36], "filled_surface_states_above_valence_top_eV": 0.71, "empty_surface_states_below_conduction_bottom_eV": 1.33, "mean_tensile_surface_stress_averaged_over_directions_N_per_m": 1.5, "outer_atoms_move_out_from_slab_middle_A": [{"Y": -0.13}, {"Y": -0.2}]}, "structure": {"cell": {"a": 9.245, "c": 10.576}, "sites": [["Y", "18f", 0.042, 0.2681, 0.2023], ["Al", "3a", 0, 0, 0], ["Al", "3b", 0, 0, 0.5], ["O", "18f", 0.0273, 0.1809, 0.8911], ["O", "18f", 0.0284, 0.1955, 0.4033]], "relaxed_in": "r²SCAN", "starting_structure": "a calculated one from the Materials Project", "slab": {"atoms": 120, "thickness_A": 19.2, "surface_cell": {"a": 8.84, "b": 9.25, "gamma": 90.0}}}, "ground_state": {"method": "r²SCAN", "program": "dft", "energy_above_hull_meV_per_atom": 59, "magnetic_order": "none"}, "notes_on_the_results": {"notes": ["Relaxing moves O atoms by up to 1.4 Å, so the values are of a face that has rearranged, and may no longer end as it was cut.", "The lowest of the face's empty states lies only 1.23 eV under the lower of the two vacuum levels. If it's on that side, it may reach well outside the face.", "The remaining notes are on the crystal's structure and ground state.", "Another structure of this formula, one from the Materials Project in space group Cmc2_1, lies 43 meV per atom below the crystal."]}, "run_times": {"this_property": ["The learned potential PET-OMat, first guess at the structure, which DFT may not use (20 atoms): 11 s on 4 vCPUs (AMD EPYC).", "The learned potential PET-OMat, screening and relaxations of candidate slabs, 5 runs: from 95 s (at most 128 atoms, 1 face) to 15 min (at most 128 atoms, 14 faces) on 16 vCPUs (AMD EPYC), summing to 33 min.", "r²SCAN single point, 17 runs: from 8 s (40 atoms, 36 k-points) to 5.2 min (120 atoms, 36 k-points, cell with vacuum) on 16 vCPUs (AMD EPYC), summing to 24 min.", "r²SCAN single point, 2 runs (20 atoms): 15 s (52 k-points) and 17 s (72 k-points) on 4 vCPUs (AMD EPYC).", "r²SCAN single point (200 atoms, 35 k-points, cell with vacuum): 9.9 min on 32 vCPUs (AMD EPYC).", "r²SCAN relaxation in a fixed cell, 6 runs (cell with vacuum): from 41 s (120 atoms, 3 k-points, 6 steps) to 2.8 min (200 atoms, 4 k-points, 8 steps) on 16 vCPUs (AMD EPYC), summing to 8.8 min.", "r²SCAN single point with band energies, 3 runs (cell with vacuum): from 2.2 min (180 atoms, 4 k-points, bands at 11 k-points) to 7.2 min (200 atoms, 6 k-points, bands at 17 k-points) on 16 vCPUs (AMD EPYC), summing to 12 min.", "r²SCAN single point with band energies, 2 runs (20 atoms, bands at 1 k-point): 6 s (3×3×3 k-mesh) and 8 s (32 k-points) on 4 vCPUs (AMD EPYC).", "HSE06 single point with band energies, 2 runs (20 atoms, 3×3×3 k-mesh): 14 s (bands at 1 k-point) and 18 s (bands at 2 k-points) on 16 vCPUs (AMD EPYC).", "HSE06 single point, 3 runs (cell with vacuum): from 99 s (120 atoms, 2 k-points) to 1.9 min (80 atoms, 4 k-points) on 16 vCPUs (AMD EPYC), summing to 5.4 min.", "Together these used 28 vCPU-hours.", "These runs were for 4 cuts of its faces together."]}}